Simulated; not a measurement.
{"formula": "Zr3Ti2Cu3", "space_group": "Immm", "property": "magnetic moments under pressure", "method": {"name": "r²SCAN, from cells of slightly less and more volume with the shape and atoms relaxed, at 0 K", "program": "dft", "known_error": "In our tests of r²SCAN on three strongly magnetic metals, the net moment's fall with pressure was within 12% of the measured one in two of them, but three times too small in YFe₂, and in 29 crystals whose d ln m/d ln V was 1 or more, another meta-GGA found no magnetic order in half, and typically differed by a factor of two in the rest."}, "notes": ["The remaining notes are on the crystal's structure and ground state.", "r²SCAN can give a metal moments that are too large, or that the real one lacks, and can choose the wrong order."], "values": {"log_moment_slope_with_log_volume": 2.55, "hydrostatic_bulk_modulus_GPa": 118}, "structure": {"cell": {"a": 3.23, "b": 4.552, "c": 18.857}, "sites": [["Zr", "2a", 0, 0, 0], ["Zr", "4j", 0.5, 0, 0.3768], ["Ti", "4i", 0, 0, 0.2413], ["Cu", "2c", 0.5, 0.5, 0], ["Cu", "4j", 0.5, 0, 0.1318]], "relaxed_in": "r²SCAN", "starting_structure": "a calculated one from the Alexandria database"}, "ground_state": {"method": "r²SCAN", "program": "dft", "energy_above_hull_meV_per_atom": 65, "magnetic_order": "ferrimagnetic"}, "notes_on_the_results": {"notes": ["With 2% less and more volume (steps of 0.02 in ln V), and the shape and atoms relaxed, in the same magnetic order, the pressure changes by +2.45 and −2.26 GPa, which is a bulk modulus of 118 GPa. Each 1% of volume changes a by 0.37%, b by 0.27% and c by 0.36%.", "The integral of the spin density's size, which is 0.36 μB per atom, changes by −5.14% when squeezed and by +5.07% when stretched, so d ln m/d ln V is 2.55. The net moment changes by +0.002 and −0.003 μB per formula unit."]}, "run_times": {"this_property": ["r²SCAN relaxation in a fixed cell, 6 runs (8 atoms, 640 k-points, spin-polarised): from 17 s (3 steps) to 49 s (4 steps) on 16 vCPUs, summing to 2.8 min."]}}